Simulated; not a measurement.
{"formula": "Ag2CuSbS4", "space_group": "I-42m", "property": "Bader charges", "method": {"name": "r²SCAN, with Bader's analysis of the density", "program": "our DFT code", "known_error": "In our tests on over 100 crystals, our DFT code's and VASP's mean charges of an element differed by 0.01 e in the median, and by about 0.3 e at most, in perchlorates, where our DFT code's match a calculation with all the electrons."}, "notes": ["A Bader charge is not an oxidation state: in a salt it's usually smaller, and in an alloy it also counts how the atoms share the space.", "Our own script averages the atoms' charges, and gives any maximum of the density on a bond between two like atoms of a non-metal or metalloid to those atoms.", "Electrons between the atoms, as in an electride, count as an atom's unless the density has a maximum there.", "The values leave out spin–orbit coupling.", "The remaining notes are on the crystal's structure and ground state.", "r²SCAN puts Cu's and Ag's filled d levels too high, so such a compound's gap is typically 0.6 to 1.1 eV too narrow, and can close."], "structure": {"cell": {"a": 5.452, "c": 12.05}, "sites": [["Ag", "4d", 0, 0.5, 0.25], ["Cu", "2a", 0, 0, 0], ["Sb", "2b", 0, 0, 0.5], ["S", "8i", 0.2422, 0.2422, 0.1125]], "relaxed_in": "r²SCAN", "starting_structure": "a calculated one from the Alexandria database"}, "values": {"mean_charges_e": {"Ag": 0.44, "Cu": 0.58, "Sb": 1.54, "S": -0.75}, "mean_basin_volumes_Å3": {"Ag": 21.9, "Cu": 14.1, "Sb": 20.1, "S": 25.3}}, "ground_state": {"method": "r²SCAN", "program": "our DFT code", "energy_above_hull_meV_per_atom": 33, "magnetic_order": "none"}, "run_times": {"this_property": ["Our DFT code, r²SCAN single point with Bader charges (8 atoms, 512 k-points): 25 s on 4 vCPUs (AMD EPYC)."]}}